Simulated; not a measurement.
{"formula": "MnPd", "space_group": "P4/mmm", "property": "surface energy and work function", "of": {"face": "(0 0 1)", "termination": "half a plane of Mn, with Pd at 1.81 Å beneath it as cut"}, "method": {"name": "r²SCAN on a slab", "program": "dft", "known_error": "In our r²SCAN tests on four faces of Fe and Ni, work functions were 0.25 to 1.0 eV too low, and Fe's mean surface energy matched measurement; other magnets' are untested."}, "notes": ["The slab was started in the crystal's magnetic order, and no other was tried at the face.", "The surface stress is rough: in our test on one face of a metal, it went from 0.8 to 1.9 N/m with the mesh and the thickness.", "The moments are sizes, for each element's outermost atoms, however deep those lie. Each is within a sphere whose radius is about 0.4 of its atom's shortest bond, so a change in that bond at the face changes the value by that alone.", "The cut leaves half of one plane on each side, and a face that ends in a whole plane can have very different values.", "The cut breaks 49.4 Mn–Pd (2.71 Å) and 12.3 Mn–Mn (2.85 Å) bonds per nm², for the two new faces together.", "The slab is bare and stoichiometric. A learned potential (PET-OMat) chose its cut and starting positions, from which r²SCAN relaxed it. A reconstruction may have been missed, and no other thickness was tried.", "The remaining notes are on the crystal's structure and ground state.", "r²SCAN can give a metal moments that are too large, or that the real one lacks, and can choose the wrong order.", "r²SCAN's large moments on Mn made several metals' volumes over 5% too large in our tests."], "caution": "The crystal's structure or ground state is in some doubt; see the notes after the results.", "structure": {"cell": {"a": 2.847, "c": 3.626}, "sites": [["Mn", "1a", 0, 0, 0], ["Pd", "1d", 0.5, 0.5, 0.5]], "relaxed_in": "r²SCAN", "starting_structure": "a calculated one from the Materials Project", "slab": {"atoms": 32, "thickness_A": 14.5, "surface_cell": {"a": 5.69, "b": 5.69, "gamma": 90.0}}}, "values": {"surface_energy_J_per_m2": 2.16, "work_function_eV": 3.85, "tensile_surface_stress_averaged_over_directions_N_per_m": 0.4, "outer_atoms_move_out_from_slab_middle_A": {"Mn": -0.24}, "moment_within_spheres_of_topmost_atoms_μB": {"Mn": 4.28}, "their_moment_within_spheres_in_the_crystal_μB": {"Mn": 4.12}}, "ground_state": {"method": "r²SCAN", "program": "dft", "energy_above_hull_meV_per_atom": 0, "magnetic_order": "antiferromagnetic"}, "notes_on_the_results": {"notes": ["Another cut of this face gives 1.93 J/m², as the mean of its two sides.", "The remaining notes are on the crystal's structure and ground state.", "The crystal's relaxation began in space group Pm-3m with 2 atoms in the primitive cell, and didn't keep that symmetry.", "Against the structure on which the magnetic orders were first compared, the lowest one's relaxation strains the crystal by up to 15.3%."]}, "run_times": {"this_property": ["The learned potential PET-OMat, first guess at the structure, which DFT may not use (4 atoms): 6 s on 4 vCPUs (Intel Xeon).", "The learned potential PET-OMat, screening and relaxations of candidate slabs, 3 runs (at most 96 atoms): from 22 s (1 face) to 1.8 min (12 faces) on 16 vCPUs, summing to 2.6 min.", "r²SCAN relaxation in a fixed cell, 5 runs (spin-polarised, cell with vacuum): from 49 s (16 atoms, 81 k-points, 3 steps) to 11 min (32 atoms, 40 k-points, 4 steps) on 16 vCPUs (AMD EPYC), summing to 22 min.", "r²SCAN single point, 7 runs (spin-polarised): from 29 s (8 atoms, 1,800 k-points) to 5.0 min (32 atoms, 75 k-points, cell with vacuum) on 16 vCPUs (AMD EPYC), summing to 15 min.", "r²SCAN single point, 3 runs (4 atoms, spin-polarised): from 37 s (3,528 k-points) to 59 s (3,450 k-points) on 4 vCPUs, summing to 2.5 min.", "Together these used 11 vCPU-hours.", "These runs were for 5 cuts of its faces together."]}}